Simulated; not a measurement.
{"material": "amorphous SiO₂/largely crystalline HfO₂ with an oxide layer of 75% Dy and 25% Sc", "family": "dipole layers between amorphous silica and largely crystalline hafnia", "design": {"dopant": "Sc", "codopant": "Dy", "share": 75}, "added_cations_1e14_per_cm2": {"Dy": 5.44, "Sc": 1.81}, "method": "Learned potentials made this structure. NEP89 quenched the two films, and PET-MAD relaxed them, and then, with every mass set to 25 u, melted the middle of the stack at 5000 K, held it at 3200 K for 4.5 ps, cooled it to 1400 K in 9 ps and then to 100 K, and relaxed it. r²SCAN in our DFT code at 500 eV (PAW, Γ point, dipole correction) then relaxed it for up to 12 steps, towards 0.12 eV/Å. Atoms tagged 0 stayed where the potentials put them, and those tagged 2 moved as one body. The undoped stacks' and crystalline oxides' values were calculated beforehand in our DFT code, with the same PAW files. A threshold shift is the vacuum step of a blank, which is the same stack with a layer of HfO₂, less this stack's. The learned potential is poor for open 4f shells, so it melted Y in place of Dy, and only the DFT relaxation tells the two apart. There Dy is trivalent, with its 4f electrons held in the core, so their levels are left out of the gap.", "check_against_measurements": "This method missed its check: for six elements, differences between mean shifts were 0.32 V off, where 0.25 was allowed and predicting no change gives 0.44. That supports a large change's direction, and not its size. The other quantities are unchecked. Measured with Dy alone, in other stacks: about −0.25 V from a 1 nm cap, of which an unknown share reached the interface (Van Elshocht et al., Journal of Vacuum Science and Technology B 27, 209, 2009). Measured with Sc alone, in other stacks: −0.05 V for a whole film of its oxide, with fixed charge taken out (Adachi et al., ECS Transactions 11(4), 157, 2007).", "limits": "There is no silicon channel, gate metal or fixed charge, and the layer was put at the interface by hand. The potentials have no explicit long-range electrostatics. PET-MAD's energies favour large dipoles more than r²SCAN's do, so it probably exaggerates differences between layers. The slab's free faces can set its gap. The melt's height is fixed by an assumed volume for each oxide, which the added thickness mostly repeats.", "note": "This is one small glass. Its step scatters from glass to glass by 0.6 to 1.2 V, depending on the layer, so only the mean of many is a prediction. A state's shares are as our DFT code divides it among the atoms, and another division would give other shares.", "caution": "Some of these results are doubtful; see the notes after them.", "zero_of_the_shifts": "The blank only adds HfO₂ to HfO₂, which should shift nothing, yet its vacuum step lies 0.26 ± 0.05 V from that of the stack with no layer, for an unknown cause. So the zero of these shifts is unsure by about that much, and those from the blank were mostly more negative than the measured ones.", "threshold_shift_of_all_cells_V": {"mean": -0.432, "standard_error": 0.078, "cells": 127, "mean_from_the_stack_with_no_layer": -0.169}, "r2SCAN": {"vacuum_step_hafnia_less_silica_eV": -0.774, "slab_gap_eV": 4.127, "highest_filled_state_shares": {"Si": 0.0, "O": 0.95, "Hf": 0.04, "Sc": 0.0, "Dy": 0.0}, "lowest_empty_state_shares": {"Si": 0.04, "O": 0.47, "Hf": 0.09, "Sc": 0.26, "Dy": 0.15}, "threshold_shift_V": -1.078, "largest_force_left_eV_per_angstrom": 0.073, "dopants": {"Dy": {"effective_coordination_number": 5.01, "oxygen_bond_angstrom": 2.24, "share_of_its_oxygens_on_Si": 0.52, "share_of_its_oxygens_on_Hf": 0.56}, "Sc": {"effective_coordination_number": 6.09, "oxygen_bond_angstrom": 2.139, "share_of_its_oxygens_on_Si": 0.38, "share_of_its_oxygens_on_Hf": 0.69}}, "Si_O_Si_bridges": 39, "oxygens_on_one_Si": 18, "O_O_bonds": 0}, "structure_from_the_learned_potentials": {"cell_angstrom": [10.5, 10.5, 29.0], "elements": "Si Si Si O O O O O Si O O O O O O O O O Si O Si O O O Si O O O O O Si O Si O O Si Si O Si Si Si O O O Si O O O Si O O Si O Si Si O O O O O O O O Si O O O Si Si O Si Si Hf O O Hf Hf O Hf O O O O O O Hf O Hf O Hf Hf O O Hf Hf O O O O Hf O O Hf O O O O Hf Hf Hf O Hf O O O O O Hf O O O O O Hf O Hf Hf O Hf O O O Hf O Hf O O O O O Hf O O O O Sc O Dy O Dy Dy O Dy O O O Dy O O O O Dy Sc O", "tags": "10100011001001011011010010101011010110001111011001101101000110010101100012212221222112122222121212221112112111221111212111212122111122222121112111111111111111111111", "positions_angstrom": [[5.172, 7.725, 11.509], [5.356, 6.507, 5.916], [5.499, 1.67, 9.263], [4.18, 5.397, 5.755], [1.628, 4.806, 5.684], [1.114, 8.47, 7.85], [4.844, 2.755, 10.285], [6.172, 6.307, 13.899], [8.049, 5.33, 6.128], [6.78, 2.412, 8.581], [10.333, 5.443, 17.134], [6.089, 2.103, 6.064], [2.906, 4.525, 7.979], [2.945, 3.157, 12.005], [0.042, 10.028, 6.052], [7.838, 1.039, 12.867], [6.079, 6.373, 11.369], [6.75, 5.894, 5.323], [2.832, 5.609, 9.196], [7.477, 0.976, 15.601], [1.043, 8.726, 6.258], [5.165, 8.147, 9.93], [2.514, 9.02, 5.699], [9.442, 9.755, 8.384], [0.502, 0.96, 9.633], [4.476, 9.098, 7.602], [3.703, 7.475, 12.252], [7.927, 3.803, 6.636], [5.918, 0.477, 10.207], [8.487, 1.21, 6.833], [0.09, 5.567, 10.871], [9.727, 1.567, 10.353], [0.017, 8.71, 9.008], [10.229, 6.87, 11.772], [3.513, 2.834, 6.042], [2.231, 1.701, 11.899], [8.485, 1.21, 14.389], [0.571, 7.324, 5.598], [4.574, 1.642, 6.415], [4.758, 7.742, 8.436], [7.338, 7.237, 14.589], [9.805, 0.26, 14.408], [5.922, 8.856, 12.349], [7.89, 4.763, 12.535], [0.358, 5.767, 6.037], [1.412, 5.74, 9.971], [0.559, 9.75, 10.171], [5.62, 6.753, 7.499], [9.351, 6.058, 8.562], [3.823, 5.126, 10.388], [9.347, 5.061, 9.841], [4.083, 9.208, 6.021], [5.297, 4.16, 12.446], [4.214, 3.843, 11.266], [9.804, 0.37, 7.255], [9.637, 7.445, 9.353], [4.896, 7.964, 5.297], [0.142, 5.61, 7.657], [4.504, 1.344, 8.02], [0.838, 1.689, 12.692], [0.065, 4.414, 11.994], [0.369, 1.413, 7.96], [4.37, 0.25, 5.598], [6.386, 5.372, 12.585], [9.456, 5.36, 5.301], [2.519, 6.578, 14.607], [3.315, 7.041, 8.603], [2.755, 7.824, 13.574], [3.52, 0.127, 14.33], [8.207, 6.273, 7.448], [3.06, 4.377, 6.356], [7.349, 2.369, 7.045], [4.963, 5.118, 19.593], [10.07, 5.27, 23.647], [6.574, 8.077, 23.702], [9.034, 4.341, 16.092], [1.324, 9.228, 23.271], [10.072, 0.02, 23.648], [8.321, 3.978, 23.276], [3.124, 1.056, 19.857], [1.322, 7.758, 21.881], [1.32, 5.234, 21.689], [3.071, 5.271, 23.642], [1.574, 8.78, 17.933], [5.296, 1.094, 17.6], [3.072, 1.395, 22.172], [1.698, 3.443, 18.739], [8.324, 9.227, 23.276], [6.569, 2.828, 23.703], [6.571, 1.391, 22.178], [1.321, 3.978, 23.271], [8.32, 2.507, 21.889], [6.685, 3.948, 19.93], [3.073, 6.644, 22.173], [8.285, 5.199, 19.485], [4.83, 10.484, 21.69], [6.474, 1.203, 20.042], [3.073, 8.081, 23.698], [4.827, 5.235, 21.691], [4.822, 3.978, 23.273], [1.234, 0.958, 17.977], [3.089, 6.146, 20.014], [3.253, 7.755, 18.398], [8.323, 7.757, 21.887], [7.781, 4.059, 17.646], [4.826, 9.03, 17.74], [8.321, 5.231, 21.692], [8.257, 10.371, 19.544], [6.159, 10.178, 16.314], [6.565, 2.529, 18.485], [4.824, 7.759, 21.884], [10.07, 1.392, 22.175], [9.928, 9.228, 19.403], [9.898, 3.975, 19.668], [4.936, 6.497, 18.118], [10.147, 6.473, 19.909], [8.321, 10.482, 21.693], [10.341, 2.337, 18.55], [6.571, 5.268, 23.65], [8.153, 6.737, 18.102], [2.395, 3.567, 15.942], [8.51, 7.824, 13.58], [1.32, 10.484, 21.689], [1.654, 5.346, 15.927], [10.075, 8.08, 23.699], [6.519, 7.839, 18.428], [4.826, 9.228, 23.273], [1.32, 2.507, 21.881], [1.395, 10.18, 19.519], [3.467, 9.019, 14.429], [1.99, 6.212, 17.789], [6.574, 9.11, 19.939], [6.573, 6.642, 22.176], [4.822, 2.509, 21.883], [10.071, 6.643, 22.174], [6.572, 0.018, 23.652], [3.073, 0.021, 23.641], [10.139, 2.73, 16.598], [3.07, 2.83, 23.697], [7.599, 9.517, 17.694], [1.22, 5.155, 19.522], [3.158, 8.976, 19.928], [10.072, 2.83, 23.7], [8.385, 1.544, 18.373], [10.183, 1.076, 20.125], [4.804, 10.342, 19.644], [4.683, 3.562, 18.383], [10.156, 7.64, 17.981], [3.322, 0.659, 12.696], [5.796, 0.395, 12.306], [3.125, 2.142, 17.608], [2.578, 0.924, 15.336], [0.842, 2.198, 14.865], [5.1, 0.408, 14.597], [6.67, 8.302, 15.579], [8.98, 2.793, 14.311], [10.012, 9.231, 12.707], [0.161, 4.789, 14.678], [1.937, 1.397, 10.312], [6.568, 6.438, 20.06], [8.283, 6.013, 15.193], [9.097, 2.825, 11.917], [9.505, 5.835, 13.337], [1.333, 8.479, 13.175]]}, "structure_after_r2SCAN": {"cell_angstrom": [10.5, 10.5, 29.0], "elements": "Si Si Si O O O O O Si O O O O O O O O O Si O Si O O O Si O O O O O Si O Si O O Si Si O Si Si Si O O O Si O O O Si O O Si O Si Si O O O O O O O O Si O O O Si Si O Si Si Hf O O Hf Hf O Hf O O O O O O Hf O Hf O Hf Hf O O Hf Hf O O O O Hf O O Hf O O O O Hf Hf Hf O Hf O O O O O Hf O O O O O Hf O Hf Hf O Hf O O O Hf O Hf O O O O O Hf O O O O Sc O Dy O Dy Dy O Dy O O O Dy O O O O Dy Sc O", "tags": "10100011001001011011010010101011010110001111011001101101000110010101100012212221222112122222121212221112112111221111212111212122111122222121112111111111111111111111", "positions_angstrom": [[5.374, 7.648, 11.48], [5.356, 6.507, 5.916], [5.562, 1.56, 9.239], [4.18, 5.397, 5.755], [1.628, 4.806, 5.684], [1.114, 8.47, 7.85], [4.982, 2.528, 10.43], [6.377, 6.214, 13.883], [8.049, 5.33, 6.128], [6.78, 2.412, 8.581], [10.672, 5.236, 17.062], [6.089, 2.103, 6.064], [2.906, 4.525, 7.979], [3.073, 3.14, 11.983], [0.042, 10.028, 6.052], [8.124, 0.867, 12.812], [6.349, 6.337, 11.344], [6.75, 5.894, 5.323], [2.912, 5.587, 9.203], [7.762, 0.784, 15.536], [1.043, 8.726, 6.258], [5.254, 8.058, 9.911], [2.514, 9.02, 5.699], [9.442, 9.755, 8.384], [0.574, 0.948, 9.627], [4.476, 9.098, 7.602], [3.927, 7.312, 12.217], [7.927, 3.803, 6.636], [6.042, 0.292, 10.044], [8.487, 1.21, 6.833], [0.162, 5.574, 10.836], [9.817, 1.565, 10.349], [0.017, 8.71, 9.008], [10.242, 6.864, 11.728], [3.513, 2.834, 6.042], [2.391, 1.669, 11.876], [8.77, 1.007, 14.335], [0.571, 7.324, 5.598], [4.574, 1.642, 6.415], [4.758, 7.742, 8.436], [7.557, 7.03, 14.675], [10.088, 0.056, 14.352], [6.097, 8.825, 12.278], [8.09, 4.65, 12.552], [0.358, 5.767, 6.037], [1.513, 5.757, 9.988], [0.585, 9.727, 10.171], [5.62, 6.753, 7.499], [9.351, 6.058, 8.562], [3.987, 5.009, 10.285], [9.418, 5.056, 9.833], [4.083, 9.208, 6.021], [5.462, 4.146, 12.389], [4.366, 3.774, 11.247], [9.804, 0.37, 7.255], [9.636, 7.448, 9.342], [4.896, 7.964, 5.297], [0.142, 5.61, 7.657], [4.504, 1.344, 8.02], [1.011, 1.718, 12.694], [0.246, 4.447, 11.973], [0.369, 1.413, 7.96], [4.37, 0.25, 5.598], [6.604, 5.302, 12.552], [9.456, 5.36, 5.301], [2.811, 6.424, 14.58], [3.315, 7.041, 8.603], [2.979, 7.662, 13.532], [3.813, -0.001, 14.24], [8.207, 6.273, 7.448], [3.06, 4.377, 6.356], [7.349, 2.369, 7.045], [5.392, 4.967, 19.522], [10.506, 5.096, 23.572], [7.009, 7.903, 23.627], [9.358, 4.13, 16.042], [1.76, 9.054, 23.196], [10.508, -0.154, 23.573], [8.757, 3.803, 23.201], [3.54, 0.891, 19.762], [1.758, 7.584, 21.806], [1.756, 5.059, 21.614], [3.507, 5.096, 23.567], [2.02, 8.667, 17.861], [5.672, 0.95, 17.538], [3.508, 1.22, 22.097], [2.115, 3.292, 18.681], [8.76, 9.053, 23.2], [7.005, 2.653, 23.628], [7.007, 1.217, 22.103], [1.757, 3.804, 23.196], [8.755, 2.332, 21.814], [7.108, 3.782, 19.893], [3.509, 6.47, 22.098], [8.703, 5.056, 19.412], [5.266, 10.309, 21.615], [6.876, 1.018, 19.975], [3.509, 7.906, 23.623], [5.263, 5.06, 21.616], [5.258, 3.804, 23.198], [1.64, 0.821, 17.891], [3.514, 5.974, 19.931], [3.647, 7.594, 18.354], [8.758, 7.583, 21.812], [8.145, 3.923, 17.614], [5.172, 8.902, 17.709], [8.757, 5.056, 21.617], [8.654, 10.19, 19.453], [6.437, 10.022, 16.276], [6.967, 2.37, 18.461], [5.26, 7.584, 21.809], [10.506, 1.218, 22.1], [10.33, 9.073, 19.272], [10.314, 3.827, 19.617], [5.336, 6.341, 18.035], [10.58, 6.316, 19.836], [8.757, 10.307, 21.618], [10.757, 2.184, 18.519], [7.007, 5.094, 23.575], [8.603, 6.621, 18.029], [2.675, 3.379, 15.892], [8.725, 7.705, 13.716], [1.756, 10.309, 21.614], [1.952, 5.158, 15.873], [10.511, 7.905, 23.624], [6.936, 7.668, 18.279], [5.261, 9.054, 23.198], [1.756, 2.333, 21.806], [1.811, 10.033, 19.437], [3.688, 8.898, 14.317], [2.295, 6.097, 17.728], [6.997, 8.917, 19.831], [7.009, 6.467, 22.101], [5.258, 2.334, 21.808], [10.507, 6.468, 22.099], [7.008, -0.156, 23.576], [3.509, -0.154, 23.566], [10.453, 2.54, 16.573], [3.506, 2.656, 23.622], [7.921, 9.442, 17.599], [1.64, 4.987, 19.48], [3.561, 8.796, 19.891], [10.508, 2.655, 23.625], [8.795, 1.408, 18.35], [10.628, 0.897, 20.052], [5.216, 10.152, 19.576], [5.097, 3.412, 18.332], [10.647, 7.447, 17.907], [3.492, 0.615, 12.649], [6.06, 0.37, 12.17], [3.534, 1.99, 17.557], [2.94, 0.755, 15.332], [1.158, 1.924, 14.922], [5.402, 0.242, 14.465], [6.89, 7.99, 15.771], [9.265, 2.591, 14.319], [10.195, 9.027, 12.658], [0.432, 4.655, 14.621], [2.028, 1.345, 10.302], [6.995, 6.275, 19.957], [8.487, 5.757, 15.165], [9.409, 2.752, 12.024], [9.727, 5.746, 13.365], [1.521, 8.242, 13.147]]}, "notes_on_the_results": {"known_limit": "Where our DFT code holds a lanthanide's 4f shell in the core, it uses pslibrary's PAW files with an added f projector. That projector was set by agreement with VASP, so a repeat in VASP isn't wholly independent. "}, "run_times": ["melt and quench of 2 cells with the learned potential PET-MAD, 64 runs (164 atoms): 2,870 to 5,125 s each on 4 vCPUs (AMD EPYC).", "r²SCAN relaxation in our DFT code, 128 runs (164 atoms): 122 to 1,159 s each on 16 vCPUs (AMD EPYC, Intel Xeon).", "HSE06 single point in our DFT code, 4 runs (164 atoms): 461 to 818 s each on 16 vCPUs (AMD EPYC, Intel Xeon)."]}